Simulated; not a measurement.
{"subject": "Segregation of Zr in place of Cu to the (211) twin boundary of CuAl2 (θ phase)", "series": ["Guests in place of Cu at the (211) twin boundary of CuAl2 (θ phase), in which the guest changes", "Zr in place of Cu at the grain boundaries of CuAl2 (θ phase), in which the boundary changes"], "method": "Plane-wave PAW r²SCAN, at a cutoff of 450 eV, with no spin–orbit coupling, zero-point energy or entropy. The periodic cell has 144 sites and one guest for every 0.74 nm² of the boundary, 8.4 Å from its images. Its size is fixed, and its second boundary, whose atoms are held, is 14.1 Å away. The learned potential PET-MAD proposed forms at the boundary from 43 starts. r²SCAN relaxed 9 of those forms, mostly the likeliest to be lowest. The perfect crystal, in a cell of 96 sites, was searched likewise. Throughout, the perfect crystal included, the guest replaces one Cu atom. It may prefer another sort of site, which isn't compared here. A guest beside a vacancy wasn't tried, and a large one may lie lower there. Relaxations ran to 0.015 eV/Å, looser than the program's default, on 5 k-points with a Gaussian smearing of 0.25 eV. Each energy is a single point on 27 k-points, at a smearing of 0.15 eV, with a search for lower electronic states, extrapolated to no smearing. In those the program solves a few k-points and interpolates to the rest, which isn't its default, and the search's trials take a coarser mesh. The other cells' meshes are about as dense. The other methods are such single points on r²SCAN's lowest structures, scaled to their own volume of CuAl2: PBEsol (360 eV, lengths × 1.0011) and RPBE (360 eV, lengths × 1.0199). Neighbours are an element's atoms up to 1.25 times as far as its nearest. A Bader charge is left out where the program warned that the basins are ill-defined. A segregation energy is a form's energy less that of the guest's lowest form in the perfect crystal, so a negative one means that the boundary binds it. Whether the guest would dissolve or precipitate isn't tested.", "known_errors": "In our tests on 6 cases in conducting compounds, twice the area moved the lowest segregation energy by 0.03 eV on average (3% of the mean size, and at most 0.05 eV), and the change in the work of separation by 0.02 eV on average (2% of the mean size, and at most 0.03 eV). Harder searches on other potentials found a form over 0.05 eV lower, in the bulk or at the boundary, in 1 of 20 random cases, and on the faces in 1 of 20. The wider cells were of NiAl, RuAl and TiN, the searches were in those, ZrN and TaN, and neither had a silicide or an antisite.", "lab_check": "Too few measurements could be compared to pass or fail our segregation energies in conducting compounds. Against the only one, a loosely measured free energy in NiAl, r²SCAN bound the guest too strongly, by 438% of the measured size.", "clean_boundary": {"method": "r²SCAN", "crystal": "θ phase", "disorientation_deg": 68.16, "energy_J_m2": 0.283, "excess_volume_A": -0.0, "work_of_separation_J_m2": 2.2, "roomiest_hole_radius_A": 2.11, "roomiest_hole_radius_in_the_bulk_A": 1.85, "repeat_in_coincidence_cells": 1, "found_by": "A search of 873 trials on interatomic potentials, ranked by the learned PET-MAD, varied the grains' slide, the boundary's number of atoms and its repeat, at the crystal's composition. r²SCAN relaxed the lowest candidates, and this is the lowest of those that ended soundly, or the simplest that ties with it."}, "doubts": ["Some of these results are doubtful; see the notes after them."], "in_the_perfect_crystal": [{"form": "in place of Cu", "r²SCAN": {"site_without_the_guest": {"neighbours": "2 Cu at a mean 2.40 Å and 8 Al at a mean 2.56 Å", "Voronoi_volume_A3": 12.1}, "guest_off_that_site_A": 0.78, "guest_to_neighbours_A": {"Cu": [2.58, 2.58], "Al": [2.65, 2.65, 2.7, 2.7, 2.88, 2.88, 3.09, 3.09]}, "guest_Voronoi_volume_A3": 16.1, "largest_move_of_the_host_A": 0.73}}], "at_the_boundary": [{"form": "in place of Cu, 1.0 Å from the plane (the roomiest site)", "such_places_per_nm2": 2.71, "note": "The guest has moved to a site of the host's other element, or that element has taken its own, so this is more than one defect.", "r²SCAN": {"site_without_the_guest": {"neighbours": "2 Cu at a mean 2.42 Å and 8 Al at a mean 2.58 Å", "Voronoi_volume_A3": 12.7}, "guest_off_that_site_A": 2.59, "guest_to_neighbours_A": {"Al": [2.72, 2.76, 2.77, 2.88, 2.89, 3.0, 3.0, 3.05, 3.26, 3.32], "Cu": [2.75, 2.81, 2.92, 3.33]}, "guest_Voronoi_volume_A3": 17.3, "largest_move_of_the_host_A": 2.68, "guest_Bader_charge_e": 1.08, "segregation_energy_eV": -1.99}}, {"form": "in place of Cu, 1.0 Å from the plane", "such_places_per_nm2": 2.71, "r²SCAN": {"site_without_the_guest": {"neighbours": "2 Cu at a mean 2.49 Å and 8 Al at a mean 2.55 Å", "Voronoi_volume_A3": 12.4}, "guest_off_that_site_A": 1.15, "guest_to_neighbours_A": {"Al": [2.73, 2.76, 2.78, 2.8, 2.81, 2.94, 2.99, 3.04, 3.16, 3.32], "Cu": [3.15, 3.28, 3.29, 3.45]}, "guest_Voronoi_volume_A3": 18.1, "largest_move_of_the_host_A": 1.49, "segregation_energy_eV": -1.23}}, {"form": "in place of Cu, 1.4 Å from the plane (the tightest site)", "such_places_per_nm2": 2.71, "r²SCAN": {"site_without_the_guest": {"neighbours": "3 Cu at a mean 2.48 Å and 7 Al at a mean 2.52 Å", "Voronoi_volume_A3": 11.9}, "guest_off_that_site_A": 1.47, "guest_to_neighbours_A": {"Cu": [2.72, 2.8, 2.87, 3.1], "Al": [2.77, 2.83, 2.85, 2.89, 2.98, 3.03, 3.16, 3.2, 3.2, 3.41]}, "guest_Voronoi_volume_A3": 17.8, "largest_move_of_the_host_A": 1.99, "segregation_energy_eV": -1.16}}, {"form": "in place of Cu, 1.3 Å from the plane (the roomiest site)", "such_places_per_nm2": 2.71, "r²SCAN": {"site_without_the_guest": {"neighbours": "2 Cu at a mean 2.42 Å and 8 Al at a mean 2.58 Å", "Voronoi_volume_A3": 12.7}, "guest_off_that_site_A": 0.62, "guest_to_neighbours_A": {"Cu": [2.56, 2.74], "Al": [2.66, 2.71, 2.73, 2.78, 2.79, 2.95, 2.96, 2.98, 3.0, 3.24]}, "guest_Voronoi_volume_A3": 15.9, "largest_move_of_the_host_A": 0.62, "segregation_energy_eV": -0.85}}, {"form": "in place of Cu, 0.7 Å from the plane", "such_places_per_nm2": 2.71, "r²SCAN": {"site_without_the_guest": {"neighbours": "3 Cu at a mean 2.42 Å and 8 Al at a mean 2.67 Å", "Voronoi_volume_A3": 12.7}, "guest_off_that_site_A": 0.58, "guest_to_neighbours_A": {"Cu": [2.53, 2.55, 2.74], "Al": [2.75, 2.79, 2.79, 2.87, 2.87, 2.91, 2.95, 2.99, 3.04]}, "guest_Voronoi_volume_A3": 15.7, "largest_move_of_the_host_A": 0.67, "segregation_energy_eV": -0.84}}, {"form": "in place of Cu, 3.6 Å from the plane", "such_places_per_nm2": 2.71, "r²SCAN": {"site_without_the_guest": {"neighbours": "2 Cu at a mean 2.44 Å and 8 Al at a mean 2.53 Å", "Voronoi_volume_A3": 11.9}, "guest_off_that_site_A": 0.92, "guest_to_neighbours_A": {"Al": [2.68, 2.74, 2.75, 2.78, 2.82, 2.98, 2.98, 3.18, 3.28], "Cu": [2.78, 2.86, 3.25]}, "guest_Voronoi_volume_A3": 17.3, "largest_move_of_the_host_A": 1.25, "segregation_energy_eV": -0.39}}], "lowest_form": {"segregation_energy_eV": {"r²SCAN": -1.23, "PBEsol": -1.0, "RPBE": -0.98}, "agreement": "The methods agree on the sign. In r²SCAN, PBEsol and RPBE the boundary binds the guest. They span 0.25 eV, or 20% of the largest."}, "cohesion": {"method": "The cell is parted at the weakest cut that was found for the clean boundary (others may be as weak) by 13 Å of vacuum, with a dipole correction, and relaxed. The change in the work of separation is the guest's energy on the faces less that in its lowest form at the boundary (Rice and Wang's measure), so a positive one strengthens it and a negative one embrittles it. This is ideal brittle parting, with no plasticity, and it matters only as far as the guest gathers there. r²SCAN relaxed 3 of the potential's forms on the faces.", "lab_check": "Too few measurements could be compared to pass or fail our changes to cohesion in conducting compounds. r²SCAN had the right sign for 0 of 2 guests that mechanical tests find to strengthen NiAl's boundaries, or for 2 of 2 with the guest left where the cut finds it. No other compound was checked.", "doubts": ["Some of these results are doubtful; see the notes after them."], "with_the_guest_in_its_lowest_form_on_or_just_under_either_face": {"form": "in place of Cu, 0.6 Å beneath the outermost plane of a face that ends in Al and Cu, though open to the vacuum", "r²SCAN": {"site_without_the_guest": {"neighbours": "2 Cu at a mean 2.42 Å and 7 Al at a mean 2.56 Å"}, "guest_off_that_site_A": 0.7, "guest_to_neighbours_A": {"Cu": [2.67, 2.81, 2.96], "Al": [2.72, 2.81, 2.83, 2.83, 2.85, 2.95, 3.08]}, "largest_move_of_the_host_A": 1.19, "change_in_work_function_eV": 0.17, "segregation_energy_eV": -1.84}, "change_in_work_of_separation_eV_per_guest": {"r²SCAN": -0.61, "PBEsol": -0.64, "RPBE": -0.39}, "at_this_coverage": {"r²SCAN": {"J_m2": -0.13, "percent_of_the_clean_work": -6.0}}, "agreement": "The methods agree on the sign. In r²SCAN, PBEsol and RPBE it lowers the work of separation of the boundary. They span 0.25 eV, or 39% of the largest."}, "with_the_guest_left_where_that_cut_finds_it": {"form": "in place of Cu, 0.6 Å beyond the outermost plane of a face that ends in Al and Cu", "r²SCAN": {"site_without_the_guest": {"neighbours": "5 Al at a mean 2.48 Å and 1 Cu at a mean 2.40 Å"}, "guest_off_that_site_A": 0.87, "guest_to_neighbours_A": {"Al": [2.66, 2.76, 2.88, 2.92, 2.96], "Cu": [2.69]}, "largest_move_of_the_host_A": 0.51, "guest_Bader_charge_e": 0.74, "change_in_work_function_eV": -0.82, "segregation_energy_eV": -1.02}, "change_in_work_of_separation_eV_per_guest": {"r²SCAN": 0.21, "PBEsol": 0.17, "RPBE": 0.42}, "at_this_coverage": {"r²SCAN": {"J_m2": 0.05, "percent_of_the_clean_work": 2.1}}, "agreement": "The methods agree on the sign. In r²SCAN, PBEsol and RPBE it raises the work of this parting, which isn't the easiest. They span 0.25 eV, or 60% of the largest."}, "notes_on_the_results": {"doubts": ["A form that counts on the faces moves three or more of the host's atoms by over 0.6 Å in this narrow cell, so its energy may depend on the coverage. "]}}, "structure": {"about": "The lowest form at the boundary, relaxed in r²SCAN, in Å, from the guest outwards. The boundary is normal to z.", "cell": [[6.84, -4.802, 0.0], [1.689, 9.603, 0.0], [0.0, 0.0, 28.107]], "atoms": "Zr 0.00 0.00 0.00; Al 1.19 2.45 0.24; Al -2.35 -1.30 -0.62; Al -0.37 1.55 2.28; Al 0.24 -2.77 -0.36; Al 1.29 -0.49 -2.44; Al 2.89 0.37 -0.37; Al 0.27 -1.15 2.74; Al -0.35 2.09 -2.17; Cu -1.22 -0.23 -2.89; Al -2.06 2.37 0.31; Cu 2.49 -1.96 -0.81; Cu 2.49 -1.44 1.59; Al -2.48 -0.68 2.09; Cu -2.75 1.15 -1.72; Al 2.52 0.96 2.39; Al -1.30 -2.72 -2.63; Al -1.23 -3.35 2.05; Al 2.65 1.84 -2.81; Cu -1.32 0.33 4.15; Cu -2.82 1.82 2.81; Al -0.49 4.56 -0.34; Cu 0.19 -1.65 -4.30; Al 1.74 -3.20 -2.88; Al 1.15 3.65 2.83; Al -3.73 -0.98 -2.79; Al 0.16 0.86 -4.80; Al 1.63 -3.80 2.60; Cu 0.14 -4.90 0.64; Al 1.09 1.17 4.68; Al 2.53 -4.28 0.11; Al -1.93 4.18 2.33; Al 2.58 -1.44 4.25; Al -2.75 3.68 -2.50; Cu 1.00 3.16 -4.11; Al -2.76 1.31 -4.36; Cu 0.26 -1.14 5.27; Cu -0.52 4.58 -2.92; Al 2.58 -0.81 -4.78; Al 0.14 -5.18 -1.99; Al -2.08 -1.96 4.79; Al -1.28 2.79 4.74; Al -2.14 -1.31 -5.15; Al 0.17 -3.62 4.77; Cu 2.53 1.71 -5.34; Al -3.60 0.72 5.06; Al -1.33 3.48 -5.09; Al -0.67 -4.01 -4.89; Cu 1.72 -3.10 -5.40; Cu 1.08 3.64 5.33; Cu -0.44 5.11 4.14; Cu -1.93 6.18 -1.72; Cu 1.80 -6.21 1.83; Al -1.95 6.46 0.75; Al -1.26 0.37 6.67; Cu 1.78 -6.54 -0.71; Al 0.22 -1.52 -6.77; Cu 1.75 -2.61 6.46; Al -1.30 1.12 -7.02; Cu 2.60 2.16 6.46; Al 1.75 -0.16 7.09; Cu -3.63 0.24 -6.53; Al 1.02 3.26 -6.70; Al 1.59 -5.55 -4.86; Cu -1.89 6.70 3.08; Al 1.68 0.62 -7.46; Al -0.59 -2.32 7.39; Al -1.93 6.16 -4.38; Al 0.26 2.46 7.41; Al 1.75 -6.22 4.40; Al -2.77 5.44 5.07; Al -3.59 -1.79 7.00; Cu -2.16 -1.22 -7.69; Al -2.75 3.00 6.98; Al 3.20 -2.09 -7.19; Al -2.17 -3.68 -7.04; Al -0.40 5.16 6.68; Cu -3.60 0.68 7.62; Cu -1.32 3.59 -7.65; Al 0.84 -4.22 -7.49; Cu -2.81 5.05 -6.49; Al 0.91 -4.96 7.10; Cu -2.08 -0.80 8.77; Cu 0.19 2.15 -8.82; Cu -0.66 -2.66 -8.83; Al 0.26 0.03 9.33; Al -0.61 -0.17 -9.39; Al 1.76 -2.59 9.01; Al 2.61 2.20 9.01; Al 1.69 -1.77 -9.37; Cu -1.24 3.99 8.77; Al -2.06 1.66 9.38; Cu -2.74 5.47 7.60; Al -3.65 0.31 -9.07; Al 2.53 3.03 -9.36; Cu 1.71 0.72 -10.00; Al 2.35 -6.89 -7.16; Cu -0.57 -2.31 9.93; Cu 0.28 2.49 9.94; Al 3.27 -0.48 9.73; Al -2.91 -3.14 9.39; Al -2.17 2.47 -9.80; Al 0.23 4.62 -9.39; Al -0.58 -4.78 9.34; Al -3.02 -2.34 -9.81; Al -2.82 5.12 -9.05; Cu 0.87 -4.09 -10.00; Cu 1.77 1.03 11.13; Al 2.42 -5.28 9.73; Al -2.07 -0.81 11.30; Al 0.18 2.32 -11.35; Al -0.67 -2.48 -11.35; Cu 3.17 -0.81 -11.23; Al -2.08 0.08 -11.56; Cu 0.92 -3.77 11.13; Al 0.90 -1.30 11.77; Al -1.22 3.99 11.30; Al 0.83 -0.31 -12.03; Al -0.55 1.28 12.04; Al 3.20 1.63 -11.73; Al 3.26 -2.91 11.57; Al 2.36 -3.17 -11.73; Al 1.75 3.50 11.78; Al 4.11 1.89 11.57; Al -1.24 4.88 -11.56; Al -1.40 -3.52 12.04; Cu 3.28 -0.44 12.27; Cu 2.32 -5.61 -11.23; Cu -2.16 2.52 -12.34; Cu -3.00 -2.28 -12.34; Al -0.01 -5.11 -12.03; Cu 2.43 -5.24 12.27; Cu -0.53 1.16 -13.51; Cu -2.03 2.79 13.32; Cu -2.88 -2.01 13.32; Al 1.81 1.12 13.70; Cu -1.38 -3.65 -13.51; Al 2.56 -1.53 -13.77; Al -0.64 -1.27 14.04; Al 0.96 -3.68 13.70; Al -2.91 0.53 13.98; Al 0.20 3.53 14.04; Al -2.07 5.33 13.98; Al 1.71 -6.33 -13.77"}, "notes_on_the_results": {"doubts": ["A form at the boundary that relaxed about 0.7 eV lower isn't counted, since in it the guest or a host's atom moved to the other element's site."]}, "run_times": ["relaxations with the learned potential PET-MAD, which propose the guest's sites, 3 runs (96 to 144 atoms): 158 to 786 s each on 16 vCPUs (AMD EPYC, Intel Xeon).", "r²SCAN relaxation, 33 runs (96 to 144 atoms): 84 to 1,179 s each on 8 vCPUs (AMD EPYC, AMD EPYC 9755, Intel Xeon).", "r²SCAN single point, with a search for lower electronic states, in the DFT code, 2 runs (96 atoms): 300 to 375 s each on 8 vCPUs (AMD EPYC).", "PBEsol stresses of the perfect crystal, for its lattice, in the DFT code (6 atoms): 51 s on 16 vCPUs (AMD EPYC).", "PBEsol single point, with a search for lower electronic states, in the DFT code, 2 runs (96 atoms): 158 to 276 s each on 8 vCPUs (AMD EPYC, Intel Xeon).", "RPBE stresses of the perfect crystal, for its lattice, in the DFT code (6 atoms): 49 s on 16 vCPUs (AMD EPYC).", "RPBE single point, with a search for lower electronic states, in the DFT code, 2 runs (96 atoms): 129 to 138 s each on 8 vCPUs (AMD EPYC).", "r²SCAN single point, with a search for lower electronic states, in the DFT code (144 atoms): 36 s on one H100.", "r²SCAN single point, with a search for lower electronic states, in the DFT code, 8 runs (144 atoms): 402 to 1,350 s each on 16 vCPUs (AMD EPYC, Intel Xeon, Intel Xeon 6975P-C).", "PBEsol single point, with a search for lower electronic states, in the DFT code, 3 runs (144 atoms): 328 to 807 s each on 16 vCPUs (AMD EPYC, Intel Xeon).", "PBEsol single point, with a search for lower electronic states, in the DFT code (144 atoms): 15 s on one H200.", "RPBE single point, with a search for lower electronic states, in the DFT code, 3 runs (144 atoms): 287 to 440 s each on 16 vCPUs (Intel Xeon).", "RPBE single point, with a search for lower electronic states, in the DFT code (144 atoms): 18 s on one H200.", "r²SCAN single point, with a search for lower electronic states, in the DFT code (144 atoms): 44 s on one H200.", "PBEsol single point, with a search for lower electronic states, in the DFT code (144 atoms): 22 s on one H100.", "RPBE single point, with a search for lower electronic states, in the DFT code (144 atoms): 27 s on one H100."]}